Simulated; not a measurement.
{"formula": "Ni3AuAl2", "space_group": "P4/mmm", "property": "optical response and colour of a metal", "method": {"name": "r²SCAN", "program": "dft", "known_error": "In our tests on 21 metals, its reflectance near 633 nm missed the measured one by 4 percentage points in the median, but by 19 to 28 in copper, TiN and AuAl₂, and in an earlier test by 38 in VN."}, "notes": ["The spectrum is that of independent particles, without local fields or spin–orbit coupling. The free electrons' damping isn't calculated, but taken as 0.1 eV. The transitions between bands are smeared by 0.1 eV, and their lifetimes, which would smooth peaks and dips, are left out.", "A reflectance is a flat surface's at normal incidence, and the colour is that of its mirror reflection in daylight. They and ε are means over polarisations. The film is free-standing and has that mean ε, and the sunlight is AM1.5G. The sphere is far smaller than the wavelength, and a value for a range is a mean over photon energy.", "The lowest plasmon is taken as the first energy at which ε₁ rises through zero with an ε₂ under 2, or under 5 if that zero is sharp. The strongest peak of energy loss can lie far higher. Over 8 eV ε₁ often grazes zero, so the plasmon can be many eV wide, and another zero could have counted. Its energy hasn't been tested against measurement."], "structure": {"cell": {"a": 2.881, "c": 8.992}, "sites": [["Ni", "1a", 0, 0, 0], ["Ni", "2g", 0, 0, 0.3059], ["Au", "1d", 0.5, 0.5, 0.5], ["Al", "2h", 0.5, 0.5, 0.1597]], "relaxed_in": "r²SCAN", "starting_structure": "a calculated one from the Alexandria database"}, "values": {"unscreened_plasma_energy_of_free_electrons_eV": 5.81, "least_unscreened_plasma_energy_over_polarisations_eV": 5.35, "polarisation_of_plasmon_and_onset": "across c", "lowest_plasmon_eV": 15.14, "interband_onset_eV": null, "reflectance_percent": {"450 nm": 48, "550 nm": 55, "633 nm": 59, "650 nm": 60}, "permittivity_at_633_nm": {"ε1": -6.4, "ε2": 14}, "interband_ε2": {"0.5 eV": 40, "0.75 eV": 33, "1 eV": 39, "1.25 eV": 25, "1.5 eV": 18, "2 eV": 13, "3 eV": 7.5, "5 eV": 7.7}, "plasmonic_quality_−ε1/ε2_at_633_nm": 0.47, "colour_CIELAB": {"L*": 79, "a*": 0, "b*": 8, "C*": 8}, "sunlight_absorbed_by_an_opaque_piece_percent": 36, "daylight_through_a_10_nm_film_percent": 33, "width_of_hyperbolic_range_eV": 0.0, "absorption_of_a_small_sphere_in_water_um2_per_um3": {"400 to 700 nm": 25, "700 to 1350 nm": 5.2}, "mean_interband_ε2_from_800_to_2500_nm": 30}, "ground_state": {"method": "r²SCAN", "program": "dft", "energy_above_hull_meV_per_atom": 45, "magnetic_order": "none"}, "notes_on_the_results": {"notes": ["The free electrons' plasma energy is 5.81 eV (6.0 across c and 5.3 along c). The plasmon is given for light polarised across c, where the crystal conducts best. That polarisation's ε₁ first rises through zero at 3.56 eV, but with an ε₂ of 6.9 that is too damped to count as a plasmon. The lowest zero that is sharp, or has little loss, is the plasmon at 15.14 eV.", "For light polarised across c, the ε₂ of the transitions between bands is already over 1 at 0.3 eV, the lowest energy that is looked at, so no onset is given. A clear window, in which it stays under 1 just above the plasmon, is looked for only where the plasmon lies under 5 eV.", "At 633 nm, depending on the polarisation, it reflects 62% across c and 53% along c, a contrast of 9 points.", "The absorption of a small sphere of it in water has no strong, clear peak between 0.5 and 5 eV, but rises to 50 μm² per μm³ by 5 eV. The sphere's plasmon needs ε₁ near −3.5 and a small ε₂.", "From 2.73 eV to 3.56 eV, ε₁ is negative for one polarisation and positive for another, and that is the widest of several such stretches. But to count as hyperbolic it has to be larger in size than ε₂ in both, and no such range is 0.05 eV wide. Within that stretch it comes nearest at 3.06 eV, where ε is −1.8 + 7.3i across c and 1.9 + 8.1i along c."]}, "run_times": {"this_property": ["r²SCAN single point with independent-particle optics (6 atoms, 768 k-points, 192-point k-mesh for the optics, 82 bands, k·p interpolation between the k-points): 58 s on 4 vCPUs (AMD EPYC)."]}}